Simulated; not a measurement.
{"formula": "Fe2O3", "space_group": "Ia-3", "property": "vacancy", "of": {"defect": "Fe vacancy", "site": ["Fe", "8a", 0, 0, 0], "charge": 0}, "method": {"name": "r²SCAN+U (U = 2.5 eV on Fe) supercell, relaxed in a fixed cell", "program": "dft", "known_error": ""}, "notes": ["It is in an antiferromagnetic supercell of 80 atoms that repeats every 9.4 Å.", "With a U, the energy of elemental Fe has a shift that is fitted to measured formation enthalpies.", "In the compound the chemical potential of Fe is at most its element's, and wherever it is lower, the vacancy costs less by as much.", "Only the neutral defect was calculated, though in a crystal with a gap a charged one may cost less.", "An element's sites are numbered in the order in which the structure lists them.", "The remaining notes are on the crystal's structure and ground state.", "A real form can lie above another if it is made at high pressure or temperature. DFT can also misrank two forms, as r²SCAN puts rutile above anatase, and hcp Co above bcc.", "In our tests on oxides, the gap in r²SCAN with a U missed measured ones by 0.5 eV on average, and was about as often too wide as too narrow.", "r²SCAN+U can choose the wrong magnetic order, or give one to a crystal that really has none."], "caution": "The crystal's structure or ground state is in some doubt; see the notes after the results.", "structure": {"cell": {"a": 9.422}, "sites": [["Fe", "8a", 0, 0, 0], ["Fe", "24d", 0.284, 0, 0.25], ["O", "48e", 0.0944, 0.1424, 0.6314]], "relaxed_in": "r²SCAN+U (U = 2.5 eV on Fe)", "starting_structure": "a calculated one from the Materials Project"}, "values": {"formation_energy_with_its_atom_put_in_its_element_eV": 6.59, "element_as": "Fe's fitted energy", "change_of_net_moment_muB": 2.0}, "ground_state": {"method": "r²SCAN+U", "program": "dft", "energy_above_hull_meV_per_atom": 39, "magnetic_order": "antiferromagnetic"}, "notes_on_the_results": {"notes": ["Of the sites that DFT relaxed, the cheapest is Fe1.", "Relaxing moves the nearest atoms: 6 O by 0.17 to 0.36 Å outwards.", "The crystal's gap in r²SCAN+U is 2.12 eV, and the vacancy leaves 3.0 empty states in it, about 0.3 eV above the valence band (from 0.0 to 0.5 eV in this cell). Further empty levels lie down to about 0.2 eV under the conduction band.", "If Fe's charge in the crystal is +3, as was assumed, its vacancy leaves three holes. A U can hold them on single atoms, so relaxations were started with them on chosen atoms, and with none chosen. In the lowest, no single atom with a U takes up much of them. Of the three starts, two ended in that state. The start on 2 Fe at 3.1 Å and 1 Fe at 4.7 Å ended with them on no single atom with a U, 0.19 eV higher, and with a net moment of 6.0 μB in the cell against the lowest's 2.0. No start put a lone hole on a single anion. Other placements may be lower.", "A learned potential (PET-OMat) gave DFT its first guesses, and found no other low minimum by pushing the atoms around this vacancy. Four further starting structures for DFT, on one of the sites, had a new bond between two of the vacancy's anions, or one anion moved into the empty site. Those gave no clearly lower form. Also relaxed: Fe2 from a pushed guess, 0.06 eV higher (its largest move is O's 0.71 Å and its shortest new contact is O–O at 1.32 Å); another Fe2 from a pushed guess, 0.11 eV higher (its largest move is O's 0.73 Å and its shortest new contact is O–O at 1.32 Å); a third Fe2 from a pushed guess, 0.15 eV higher (its largest move is O's 0.72 Å and its shortest new contact is O–O at 1.32 Å); a fourth Fe2 from a pushed guess, 0.17 eV higher; a fourth Fe2 from its first guess, 0.20 eV higher; another Fe2 from its first guess, 0.21 eV higher; Fe2 from its first guess, 0.29 eV higher; a third Fe2 from its first guess, 0.38 eV higher; Fe1 from a starting structure with an anion in the empty site, 0.85 eV higher; Fe1 from a starting structure with bonded anions, 0.98 eV higher; Fe1 from a starting structure with bonded anions, 1.08 eV higher.", "The remaining notes are on the crystal's structure and ground state.", "The crystal lies 39 meV per atom above another structure of this formula, a measured one (COD 2101167) in space group R-3c.", "In its magnetic order, a distortion strains the crystal by up to 0.6% and shifts atoms by up to 0.04 Å, which is averaged out in the structure that is given."]}, "run_times": {"this_property": ["The learned potential PET-OMat, relaxations of a supercell with a vacancy (79 atoms, 5 defect positions): 2.5 min on 16 vCPUs (AMD EPYC).", "r²SCAN+U relaxation in a fixed cell, 42 runs (8 k-points, spin-polarised): from 62 s (79 atoms, 5 steps) to 4.7 min (79 atoms, 18 steps) on 16 vCPUs (AMD EPYC), summing to 1.8 h.", "r²SCAN+U single point, 5 runs (spin-polarised): from 21 s (80 atoms, 8 k-points) to 2.4 min (79 atoms, 3×3×3 k-mesh) on 16 vCPUs (AMD EPYC), summing to 7.3 min.", "Together these used 32 vCPU-hours.", "Its runs, timed or not, include those on the perfect crystal, but not any shared ones behind its element's energy."]}}